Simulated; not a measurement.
{"material": "amorphous SiO₂/largely crystalline HfO₂ with an oxide layer of 75% V and 25% W", "family": "dipole layers between amorphous silica and largely crystalline hafnia", "design": {"dopant": "W", "codopant": "V", "share": 75}, "added_cations_1e14_per_cm2": {"V": 5.44, "W": 1.81}, "method": "Learned potentials made this structure. NEP89 quenched the two films, and PET-MAD relaxed them, and then, with every mass set to 25 u, melted the middle of the stack at 5000 K, held it at 3200 K for 4.5 ps, cooled it to 1400 K in 9 ps and then to 100 K, and relaxed it. r²SCAN at 500 eV (PAW, Γ point, dipole correction) then relaxed it for up to 12 steps, towards 0.12 eV/Å. Atoms tagged 0 stayed where the potentials put them, and those tagged 2 moved as one body. The undoped stacks' and crystalline oxides' values were calculated beforehand in the DFT code, with the same PAW files. A threshold shift is the vacuum step of a blank, which is the same stack with a layer of HfO₂, less this stack's.", "check_against_measurements": "This method missed its check: for six elements, differences between mean shifts were 0.32 V off, where 0.25 was allowed and predicting no change gives 0.44. That supports a large change's direction, and not its size. The other quantities are unchecked. No measured shift was compared for V. No measured shift was compared for W.", "limits": "There is no silicon channel, gate metal or fixed charge, and the layer was put at the interface by hand. The potentials have no explicit long-range electrostatics. PET-MAD's energies favour large dipoles more than r²SCAN's do, so it probably exaggerates differences between layers. The slab's free faces can set its gap. The melt's height is fixed by an assumed volume for each oxide, which the added thickness mostly repeats.", "note": "This is one small glass. Its step scatters from glass to glass by 0.6 to 1.2 V, depending on the layer, so only the mean of many is a prediction. A state's shares are as the DFT code divides it among the atoms, and another division would give other shares.", "zero_of_the_shifts": "The blank only adds HfO₂ to HfO₂, which should shift nothing, yet its vacuum step lies 0.26 ± 0.05 V from that of the stack with no layer, for an unknown cause. So the zero of these shifts is unsure by about that much, and those from the blank were mostly more negative than the measured ones. This layer's mean shift is negative from the blank and positive from the stack with no layer, so the calculation doesn't show which way it moves a threshold.", "threshold_shift_of_all_cells_V": {"mean": -0.19, "standard_error": 0.072, "cells": 119, "mean_from_the_stack_with_no_layer": 0.081}, "r2SCAN": {"vacuum_step_hafnia_less_silica_eV": -1.383, "slab_gap_eV": 2.362, "highest_filled_state_shares": {"O": 0.95, "Si": 0.01, "Hf": 0.0, "V": 0.01, "W": 0.02}, "lowest_empty_state_shares": {"O": 0.26, "Si": 0.0, "Hf": 0.03, "V": 0.71, "W": 0.01}, "threshold_shift_V": -0.166, "largest_force_left_eV_per_angstrom": 0.108, "dopants": {"V": {"effective_coordination_number": 3.98, "oxygen_bond_angstrom": 1.738, "share_of_its_oxygens_on_Si": 0.04, "share_of_its_oxygens_on_Hf": 0.65}, "W": {"effective_coordination_number": 4.48, "oxygen_bond_angstrom": 1.845, "share_of_its_oxygens_on_Si": 0.44, "share_of_its_oxygens_on_Hf": 0.22}}, "Si_O_Si_bridges": 45, "oxygens_on_one_Si": 6, "O_O_bonds": 0}, "structure_from_the_learned_potentials": {"cell_angstrom": [10.5, 10.5, 30.0], "elements": "O O Si O O O O O O O Si O O O Si Si O O Si Si O O Si Si O O Si O Si Si O Si Si Si Si Si O Si Si O Si O Si O O O O O Si O O O O O O Si O O O O O O O Si O O Si O O O O O Hf O O Hf O O O O O Hf Hf Hf O Hf O O O O Hf O O O Hf O O Hf Hf O O O O O O O Hf O O O Hf Hf Hf O O O O O O O O Hf O O O Hf Hf Hf O Hf O Hf O O Hf O O O O Hf Hf Hf O O O O O O O O V O O W V O O V O O O V O W O O O O V V O O O", "tags": "01011101001011010000100101111100011100000000010100001111011111011111100021121221221111222221221111221121121221112112212122112112122221121122122111111111111111111111111111111", "positions_angstrom": [[8.918, 8.432, 8.257], [3.159, 10.3, 12.154], [9.775, 1.052, 7.024], [7.712, 10.155, 10.002], [9.639, 8.648, 10.79], [5.441, 0.712, 10.946], [4.837, 8.443, 7.855], [9.725, 6.795, 12.608], [6.283, 1.078, 8.471], [0.777, 1.049, 6.436], [5.866, 7.356, 11.026], [5.702, 6.305, 5.427], [0.809, 0.365, 10.952], [4.934, 6.701, 9.861], [7.134, 6.383, 6.299], [1.545, 10.397, 12.315], [3.78, 4.45, 5.172], [2.109, 9.531, 5.312], [1.842, 8.138, 6.153], [5.511, 2.351, 7.826], [8.777, 9.038, 13.39], [2.535, 3.349, 7.126], [4.111, 5.93, 5.823], [8.744, 3.403, 10.298], [6.579, 3.515, 7.603], [0.841, 8.995, 12.72], [0.459, 1.449, 9.821], [6.313, 4.724, 16.027], [9.89, 8.358, 12.354], [8.388, 8.705, 9.778], [4.159, 5.885, 7.447], [8.142, 3.76, 7.325], [2.794, 3.078, 8.695], [2.182, 2.368, 13.637], [2.226, 4.397, 11.37], [9.804, 5.196, 12.42], [8.94, 2.442, 6.724], [2.239, 0.499, 6.01], [9.228, 8.556, 6.667], [8.087, 7.658, 5.897], [5.133, 6.892, 8.29], [8.111, 5.044, 6.3], [3.501, 2.99, 5.861], [4.367, 2.756, 8.894], [4.866, 2.257, 6.351], [10.182, 2.677, 10.524], [2.849, 6.98, 5.504], [5.533, 3.801, 13.009], [3.508, 9.333, 8.185], [3.264, 0.193, 7.291], [6.653, 6.576, 7.842], [2.259, 8.384, 7.722], [7.314, 7.624, 10.361], [0.816, 5.013, 11.837], [2.309, 2.955, 12.129], [4.346, 10.019, 11.104], [0.204, 7.961, 6.21], [2.363, 4.248, 9.751], [7.55, 2.296, 10.479], [5.881, 6.33, 12.267], [5.186, 8.719, 11.546], [1.349, 0.985, 13.517], [8.663, 4.085, 8.836], [6.766, 0.948, 10.023], [3.548, 9.741, 9.72], [8.722, 4.627, 11.341], [4.786, 5.276, 12.832], [1.857, 1.838, 9.131], [9.382, 4.521, 13.822], [9.102, 10.183, 6.415], [2.8, 1.732, 5.079], [9.939, 0.973, 8.644], [10.405, 8.0, 24.495], [9.148, 0.403, 17.293], [8.642, 2.492, 21.382], [6.904, 2.752, 24.497], [0.034, 4.909, 19.371], [1.658, 4.046, 24.869], [3.405, 1.277, 23.107], [3.489, 5.092, 19.469], [10.403, 9.252, 22.911], [3.405, 2.751, 24.495], [3.369, 9.002, 20.763], [10.298, 3.548, 20.86], [0.225, 9.947, 19.122], [8.846, 6.074, 19.4], [8.655, 1.607, 24.921], [3.405, 6.528, 23.109], [6.906, 6.527, 23.109], [8.653, 9.296, 24.869], [8.655, 5.415, 23.396], [7.066, 0.98, 19.473], [10.406, 6.53, 23.105], [1.654, 1.605, 24.919], [8.875, 4.972, 15.687], [5.202, 2.58, 20.86], [8.349, 7.852, 20.456], [8.498, 1.932, 18.38], [3.405, 8.001, 24.496], [5.154, 1.605, 24.921], [1.625, 7.846, 21.02], [5.81, 3.102, 18.135], [10.404, 1.278, 23.108], [1.539, 8.609, 17.272], [3.451, 7.458, 19.357], [5.155, 6.855, 24.921], [1.668, 6.295, 19.639], [6.904, 9.251, 22.912], [10.404, 4.002, 22.915], [9.87, 8.93, 15.917], [7.01, 9.387, 20.677], [4.959, 1.155, 19.312], [6.906, 8.0, 24.496], [8.596, 5.145, 21.27], [8.733, 10.215, 21.273], [5.15, 4.046, 24.87], [8.651, 4.047, 24.871], [5.31, 7.772, 20.856], [6.905, 1.278, 23.109], [10.43, 7.35, 19.261], [8.657, 6.855, 24.921], [5.155, 0.165, 23.396], [1.598, 2.571, 21.008], [1.649, 10.394, 21.213], [3.404, 4.001, 22.911], [3.379, 3.637, 20.819], [7.052, 3.456, 20.974], [1.653, 0.166, 23.394], [6.413, 8.952, 18.652], [5.154, 5.416, 23.397], [5.154, 9.295, 24.869], [8.653, 0.166, 23.396], [6.904, 4.0, 22.913], [5.143, 10.366, 21.098], [10.278, 8.841, 20.769], [1.653, 9.296, 24.867], [8.26, 3.32, 16.841], [10.226, 2.06, 19.333], [3.405, 9.25, 22.912], [10.405, 2.751, 24.497], [1.623, 1.118, 19.523], [1.654, 5.416, 23.397], [1.653, 6.855, 24.921], [5.192, 5.148, 21.262], [0.254, 5.179, 16.102], [6.178, 2.317, 15.26], [2.411, 7.534, 15.04], [1.274, 0.691, 17.22], [3.493, 5.288, 11.851], [1.708, 5.121, 21.296], [8.482, 8.54, 15.063], [8.321, 6.891, 15.055], [6.079, 5.884, 18.835], [4.95, 3.406, 14.79], [6.761, 4.368, 17.617], [3.694, 3.745, 16.229], [2.368, 5.966, 17.287], [4.872, 6.323, 19.929], [1.535, 3.373, 14.74], [3.709, 2.158, 14.169], [3.298, 2.302, 19.221], [2.728, 7.628, 16.576], [3.33, 10.308, 19.251], [1.894, 4.294, 16.382], [1.42, 3.269, 17.638], [7.038, 9.219, 15.836], [7.95, 3.909, 19.217], [4.334, 5.348, 14.378], [0.174, 10.004, 17.348], [5.794, 9.33, 17.127], [8.225, 5.834, 17.519], [5.279, 0.401, 17.321], [4.433, 8.332, 16.74]]}, "structure_after_r2SCAN": {"cell_angstrom": [10.5, 10.5, 30.0], "elements": "O O Si O O O O O O O Si O O O Si Si O O Si Si O O Si Si O O Si O Si Si O Si Si Si Si Si O Si Si O Si O Si O O O O O Si O O O O O O Si O O O O O O O Si O O Si O O O O O Hf O O Hf O O O O O Hf Hf Hf O Hf O O O O Hf O O O Hf O O Hf Hf O O O O O O O Hf O O O Hf Hf Hf O O O O O O O O Hf O O O Hf Hf Hf O Hf O Hf O O Hf O O O O Hf Hf Hf O O O O O O O O V O O W V O O V O O O V O W O O O O V V O O O", "tags": "01011101001011010000100101111100011100000000010100001111011111011111100021121221221111222221221111221121121221112112212122112112122221121122122111111111111111111111111111111", "positions_angstrom": [[8.918, 8.432, 8.257], [3.231, 10.291, 12.141], [9.775, 1.052, 7.024], [7.742, 10.159, 10.002], [9.685, 8.648, 10.767], [5.483, 0.708, 10.946], [4.837, 8.443, 7.855], [9.849, 6.757, 12.544], [6.283, 1.078, 8.471], [0.777, 1.049, 6.436], [5.91, 7.338, 11.022], [5.702, 6.305, 5.427], [0.846, 0.365, 10.956], [4.964, 6.69, 9.864], [7.134, 6.383, 6.299], [1.621, 10.374, 12.289], [3.78, 4.45, 5.172], [2.109, 9.531, 5.312], [1.842, 8.138, 6.153], [5.511, 2.351, 7.826], [8.958, 8.988, 13.403], [2.535, 3.349, 7.126], [4.111, 5.93, 5.823], [8.771, 3.4, 10.295], [6.579, 3.515, 7.603], [0.964, 8.941, 12.653], [0.47, 1.437, 9.818], [6.621, 4.582, 15.972], [10.004, 8.32, 12.306], [8.414, 8.708, 9.779], [4.159, 5.885, 7.447], [8.142, 3.76, 7.325], [2.794, 3.078, 8.695], [2.38, 2.286, 13.594], [2.336, 4.352, 11.372], [9.916, 5.157, 12.381], [8.94, 2.442, 6.724], [2.239, 0.499, 6.01], [9.228, 8.556, 6.667], [8.087, 7.658, 5.897], [5.133, 6.892, 8.29], [8.111, 5.044, 6.3], [3.501, 2.99, 5.861], [4.367, 2.756, 8.894], [4.866, 2.257, 6.351], [10.206, 2.671, 10.519], [2.849, 6.98, 5.504], [5.725, 3.775, 12.962], [3.508, 9.333, 8.185], [3.264, 0.193, 7.291], [6.653, 6.576, 7.842], [2.259, 8.384, 7.722], [7.354, 7.617, 10.356], [0.925, 4.96, 11.821], [2.432, 2.89, 12.09], [4.405, 10.006, 11.086], [0.204, 7.961, 6.21], [2.411, 4.256, 9.748], [7.577, 2.298, 10.473], [5.955, 6.325, 12.271], [5.232, 8.703, 11.535], [1.473, 0.945, 13.514], [8.663, 4.085, 8.836], [6.795, 0.952, 10.014], [3.579, 9.743, 9.716], [8.785, 4.625, 11.337], [4.91, 5.227, 12.843], [1.861, 1.838, 9.126], [9.574, 4.453, 13.782], [9.102, 10.183, 6.415], [2.8, 1.732, 5.079], [9.939, 0.973, 8.644], [10.789, 7.793, 24.452], [9.532, 0.28, 17.252], [9.054, 2.298, 21.342], [7.288, 2.546, 24.454], [0.398, 4.744, 19.333], [2.041, 3.839, 24.826], [3.788, 1.07, 23.065], [3.848, 4.924, 19.423], [10.787, 9.045, 22.868], [3.789, 2.544, 24.452], [3.743, 8.818, 20.722], [10.695, 3.374, 20.82], [0.604, 9.785, 19.07], [9.208, 5.892, 19.37], [9.039, 1.4, 24.879], [3.788, 6.321, 23.067], [7.29, 6.32, 23.066], [9.037, 9.089, 24.826], [9.039, 5.208, 23.354], [7.439, 0.902, 19.423], [10.79, 6.323, 23.063], [2.038, 1.398, 24.877], [9.167, 4.866, 15.669], [5.561, 2.394, 20.842], [8.703, 7.659, 20.414], [8.875, 1.82, 18.311], [3.789, 7.794, 24.454], [5.538, 1.398, 24.878], [1.996, 7.657, 20.981], [6.13, 2.958, 18.091], [10.788, 1.072, 23.066], [1.919, 8.498, 17.218], [3.815, 7.291, 19.307], [5.539, 6.648, 24.878], [2.027, 6.13, 19.598], [7.288, 9.044, 22.87], [10.788, 3.795, 22.872], [10.24, 8.824, 15.873], [7.384, 9.182, 20.657], [5.332, 0.991, 19.289], [7.29, 7.793, 24.453], [8.977, 4.941, 21.229], [9.109, 10.021, 21.225], [5.534, 3.839, 24.827], [9.035, 3.84, 24.828], [5.665, 7.584, 20.822], [7.289, 1.071, 23.067], [10.789, 7.188, 19.217], [9.041, 6.648, 24.879], [5.538, -0.042, 23.354], [1.981, 2.375, 20.979], [2.007, 10.194, 21.171], [3.788, 3.794, 22.869], [3.755, 3.462, 20.771], [7.446, 3.219, 20.94], [2.037, -0.042, 23.351], [6.746, 8.837, 18.64], [5.538, 5.208, 23.354], [5.538, 9.088, 24.827], [9.037, -0.041, 23.354], [7.288, 3.793, 22.871], [5.53, 10.178, 21.07], [10.66, 8.668, 20.717], [2.037, 9.089, 24.825], [8.592, 3.18, 16.776], [10.604, 1.917, 19.278], [3.789, 9.043, 22.869], [10.789, 2.544, 24.454], [1.996, 0.948, 19.488], [2.038, 5.209, 23.354], [2.037, 6.648, 24.879], [5.557, 4.961, 21.205], [0.549, 5.066, 16.082], [6.42, 2.167, 15.134], [2.731, 7.421, 14.988], [1.662, 0.567, 17.173], [3.604, 5.216, 11.882], [2.076, 4.923, 21.249], [8.804, 8.462, 15.076], [8.642, 6.813, 15.071], [6.387, 5.717, 18.748], [5.191, 3.272, 14.72], [7.062, 4.228, 17.568], [3.985, 3.58, 16.189], [2.699, 5.845, 17.254], [5.221, 6.143, 19.881], [1.79, 3.278, 14.729], [3.93, 2.054, 14.063], [3.666, 2.136, 19.179], [3.081, 7.498, 16.518], [3.705, 10.139, 19.234], [2.197, 4.191, 16.356], [1.746, 3.168, 17.621], [7.393, 9.136, 15.877], [8.275, 3.769, 19.168], [4.498, 5.246, 14.397], [0.553, 9.885, 17.295], [6.112, 9.199, 17.113], [8.543, 5.685, 17.499], [5.588, 0.264, 17.287], [4.792, 8.166, 16.689]]}, "run_times": ["melt and quench of 2 cells with the learned potential PET-MAD, 64 runs (173 atoms): 3,516 to 6,441 s each on 4 vCPUs (AMD EPYC).", "r²SCAN relaxation, 128 runs (173 atoms): 107 to 1,546 s each on 16 vCPUs (AMD EPYC, Intel Xeon).", "HSE06 single point, 4 runs (173 atoms): 647 to 3,188 s each on 16 vCPUs (AMD EPYC, Intel Xeon)."]}